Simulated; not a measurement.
{"formula": "In3Ga2Sn2", "space_group": "C2/m", "property": "plasma frequency and Fermi velocity", "method": {"name": "r²SCAN", "program": "The DFT code and BoltzTraP2 26.3.1", "known_error": "In our tests on 28 metals, its plasma frequencies missed the measured ones by 13% in the median and were mostly too high, most of all in the magnets Fe and FeSn, at 1.7 and 2.6 times the measured."}, "notes": ["BoltzTraP2 interpolated the bands from 7676 irreducible k-points. The sums over the Fermi surface are at 300 K, without spin–orbit coupling. The plasma frequency is Drude's, unscreened. All electrons are taken to have one mean free path λ, which isn't calculated. Correlations that make electrons heavier are left out.", "The remaining notes are on the crystal's structure and ground state.", "r²SCAN puts grey tin, the reference for Sn, about 0.1 eV per atom too far below white tin, the metal (against the real difference in Mehl et al., arXiv:2010.07168). So a metal's formation energy can be about 0.1 eV too high for each Sn atom, as our fit to measured intermetallics also finds, with a wide scatter. That changes its energy above the hull only where elemental Sn is a competing phase."], "caution": "The crystal's structure or ground state is in some doubt; see the notes after the results.", "values": {"plasma_frequency_eV": 7.17, "rms_fermi_velocity_1e5_m_per_s": 11.2, "resistivity_times_mean_free_path_1e-16_ohm_m2": 11.2, "lowest_plasma_frequency_eV": 6.54, "highest_plasma_frequency_eV": 7.52, "resistivity_times_mean_free_path_along_best_axis_1e-16_ohm_m2": 10.1, "resistivity_times_mean_free_path_along_worst_axis_1e-16_ohm_m2": 13.4}, "structure": {"cell": {"a": 11.954, "b": 4.2, "c": 7.252, "beta": 73.44}, "sites": [["In", "2a", 0, 0, 0], ["In", "4i", 0.3678, 0, 0.8083], ["Ga", "4i", 0.0864, 0, 0.567], ["Sn", "4i", 0.3106, 0, 0.2723]], "relaxed_in": "r²SCAN", "starting_structure": "a calculated one from the Alexandria database"}, "ground_state": {"method": "r²SCAN", "program": "dft", "energy_above_hull_meV_per_atom": 85, "magnetic_order": "none"}, "notes_on_the_results": {"notes": ["The plasma frequency is 7.52 eV at 17° from the normal to the ab plane, 7.39 along b and 6.54 at 17° from a, with a root mean square of 7.17. On their own k-mesh, these sums have 0.39 states per eV and atom at the Fermi level.", "The resistivity times λ is 10.1 × 10⁻¹⁶ Ω m² at 12° from the normal to the ab plane, 10.6 along b and 13.4 at 12° from a, with a harmonic mean of 11.2.", "The remaining notes are on the crystal's structure and ground state.", "The crystal's relaxation moved far from the starting structure."]}, "run_times": {"this_property": ["r²SCAN single point with band energies, 11 runs (7 atoms, 288 k-points): from 12 s (bands at 349 k-points) to 41 s (bands at 2,559 k-points) on 16 vCPUs (AMD EPYC), summing to 4.2 min.", "BoltzTraP2, band interpolation and Boltzmann transport, 4 runs (7 atoms, 6 bands): from 8 s (137 irreducible k-points) to 34 s (2,822 irreducible k-points) on 4 vCPUs (AMD EPYC), summing to 62 s.", "BoltzTraP2, band interpolation and Boltzmann transport (7 atoms, 6 bands, 7,676 irreducible k-points): 2.6 min on 32 vCPUs (AMD EPYC).", "Together these used 2.6 vCPU-hours."]}}